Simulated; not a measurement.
{"formula": "La2MgSiO6", "space_group": "R-3", "property": "infrared spectrum", "method": {"name": "r²SCAN, from the harmonic vibrations at Γ and the Born charges", "program": "dft", "known_error": "In our tests of r²SCAN on 200 measured infrared and Raman lines of 41 crystals, half of the frequencies were within 1.6% and nine in ten within 7%, soft ones worst, but no intensity was compared with a measurement."}, "notes": ["By symmetry, the optical modes are 4Ag + 4Eg, seen in Raman spectra alone; and 5Au + 5Eu, seen in infrared spectra alone.", "Only a few kinds of bond are examined in naming a mode's motion, so it may also stretch others.", "The lines are at their harmonic, transverse frequencies. Stability away from Γ wasn't calculated. Intensities are areas, averaged over directions and for a mole of the formula as it's written. A relative one has the largest as 100, and is null where symmetry forbids the line. Brackets give the direction of the field that is absorbed. Only the main shares of the kinetic energy are given.", "The remaining notes are on the crystal's structure and ground state.", "The gap in r²SCAN is typically 20 to 30% too narrow, by our tests."], "caution": "Some of these results are doubtful; see the notes after them.", "structure": {"cell": {"a": 5.399, "c": 13.144}, "sites": [["La", "6c", 0, 0, 0.2502], ["Mg", "3a", 0, 0, 0], ["Si", "3b", 0, 0, 0.5], ["O", "18f", 0.0219, 0.4745, 0.2452]], "relaxed_in": "r²SCAN", "starting_structure": "a calculated one from the Alexandria database"}, "values": {"infrared_active_lines": 10, "strongest_line_cm-1": 181, "its_intensity_km_per_mol": 2142, "total_intensity_km_per_mol": 9034, "highest_polar_longitudinal_frequency_cm-1": 757, "lines": [{"frequency_cm-1": 43, "symmetry": "Eg", "relative_intensity": null, "raman_active": true, "kinetic_energy": "O 97%", "motion": "turns SiO₆ groups"}, {"frequency_cm-1": 138, "symmetry": "Ag", "relative_intensity": null, "raman_active": true, "kinetic_energy": "La 100%"}, {"frequency_cm-1": 151, "symmetry": "Eg", "relative_intensity": null, "raman_active": true, "kinetic_energy": "La 97%"}, {"frequency_cm-1": 160, "symmetry": "Au (∥ c)", "relative_intensity": 50, "raman_active": false, "kinetic_energy": "O 53%, La 34%", "motion": "shifts SiO₆ groups"}, {"frequency_cm-1": 176, "symmetry": "Ag", "relative_intensity": null, "raman_active": true, "kinetic_energy": "O 100%", "motion": "turns SiO₆ groups"}, {"frequency_cm-1": 181, "symmetry": "Eu (⊥ c)", "relative_intensity": 100, "raman_active": false, "kinetic_energy": "O 51%, La 34%", "motion": "shifts SiO₆ groups"}, {"frequency_cm-1": 319, "symmetry": "Eu (⊥ c)", "relative_intensity": 0, "raman_active": false, "kinetic_energy": "O 99%", "motion": "bends SiO₆ groups"}, {"frequency_cm-1": 367, "symmetry": "Au (∥ c)", "relative_intensity": 3, "raman_active": false, "kinetic_energy": "O 95%", "motion": "bends SiO₆ groups"}, {"frequency_cm-1": 386, "symmetry": "Au (∥ c)", "relative_intensity": 29, "raman_active": false, "kinetic_energy": "Mg 79%, O 20%", "motion": "stretches Mg–O"}, {"frequency_cm-1": 388, "symmetry": "Eu (⊥ c)", "relative_intensity": 74, "raman_active": false, "kinetic_energy": "Mg 81%, O 18%", "motion": "stretches Mg–O"}, {"frequency_cm-1": 484, "symmetry": "Ag", "relative_intensity": null, "raman_active": true, "kinetic_energy": "O 100%", "motion": "bends SiO₆ groups"}, {"frequency_cm-1": 486, "symmetry": "Eg", "relative_intensity": null, "raman_active": true, "kinetic_energy": "O 100%", "motion": "stretches Si–O antisymmetrically"}, {"frequency_cm-1": 504, "symmetry": "Eg", "relative_intensity": null, "raman_active": true, "kinetic_energy": "O 100%", "motion": "bends SiO₆ groups"}, {"frequency_cm-1": 548, "symmetry": "Eu (⊥ c)", "relative_intensity": 81, "raman_active": false, "kinetic_energy": "Si 74%, O 20%", "motion": "bends SiO₆ groups"}, {"frequency_cm-1": 551, "symmetry": "Au (∥ c)", "relative_intensity": 33, "raman_active": false, "kinetic_energy": "Si 72%, O 22%", "motion": "bends SiO₆ groups"}, {"frequency_cm-1": 653, "symmetry": "Au (∥ c)", "relative_intensity": 19, "raman_active": false, "kinetic_energy": "O 88%", "motion": "stretches Si–O antisymmetrically"}, {"frequency_cm-1": 667, "symmetry": "Eu (⊥ c)", "relative_intensity": 30, "raman_active": false, "kinetic_energy": "O 90%", "motion": "stretches Si–O antisymmetrically"}, {"frequency_cm-1": 772, "symmetry": "Ag", "relative_intensity": null, "raman_active": true, "kinetic_energy": "O 100%", "motion": "stretches Si–O symmetrically"}]}, "ground_state": {"method": "r²SCAN", "program": "dft", "energy_above_hull_meV_per_atom": 38, "magnetic_order": "none"}, "notes_on_the_results": {"notes": ["The second strongest line, at 548 cm⁻¹, is 81% as strong as the strongest, so a small error could make them change places.", "The Born charges, as means over directions and each element's atoms, are 4.37 for La, 2.10 for Mg, 3.59 for Si and −2.40 for O."]}, "run_times": {"this_property": ["r²SCAN DFPT Γ-point phonons, permittivity and Born charges with their ground state (10 atoms, 98 k-points, further k-points of its own for the field's response): 32 s on 16 vCPUs (Intel Xeon)."]}}